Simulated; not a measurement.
{"formula": "MoSn2", "space_group": "P6_222", "property": "Bader charges", "method": {"name": "r²SCAN, with Bader's analysis of the density", "program": "our DFT code", "known_error": "In our tests on over 100 crystals, our DFT code's and VASP's mean charges of an element differed by 0.01 e in the median, and by about 0.3 e at most, in perchlorates, where our DFT code's match a calculation with all the electrons."}, "notes": ["Sites are numbered by element in the order of the structure's list, and are given only where an element's atoms differ by 0.05 e or more.", "A Bader charge is not an oxidation state: in a salt it's usually smaller, and in an alloy it also counts how the atoms share the space.", "Our own script averages the atoms' charges, and gives any maximum of the density on a bond between two like atoms of a non-metal or metalloid to those atoms.", "Electrons between the atoms, as in an electride, count as an atom's unless the density has a maximum there.", "The values leave out spin–orbit coupling.", "The remaining notes are on the crystal's structure and ground state.", "r²SCAN puts grey tin, the reference for Sn, about 0.1 eV per atom too far below white tin, the metal (against the real difference in Mehl et al., arXiv:2010.07168). So a metal's formation energy can be about 0.1 eV too high for each Sn atom, as our fit to measured intermetallics also finds, with a wide scatter. That changes its energy above the hull only where elemental Sn is a competing phase."], "values": {"mean_charges_e": {"Mo": 0.08, "Sn": -0.04}, "charges_of_unlike_sites_e": {"Mo1": 0.04, "Mo2": 0.12}, "mean_basin_volumes_Å3": {"Mo": 17.5, "Sn": 22.5}}, "structure": {"cell": {"a": 5.513, "c": 14.241}, "sites": [["Mo", "3a", 0, 0, 0], ["Mo", "3c", 0.5, 0, 0], ["Sn", "6f", 0.5, 0, 0.3968], ["Sn", "6j", 0.1673, 0.3346, 0.5]], "relaxed_in": "r²SCAN", "starting_structure": "a calculated one from the Materials Project"}, "ground_state": {"method": "r²SCAN", "program": "our DFT code", "energy_above_hull_meV_per_atom": 61, "magnetic_order": "none"}, "run_times": {"this_property": ["Our DFT code, r²SCAN single point with Bader charges (18 atoms, 324 k-points): 20 s on 16 vCPUs (AMD EPYC)."]}}